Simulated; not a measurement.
{"formula": "Cs2PdCl4", "space_group": "P4/mmm", "property": "dielectric response", "method": {"name": "r²SCAN perturbation theory for the field, and r²SCAN+rVV10 finite displacements for the vibrations, at 0 K", "program": "dft", "known_error": "In our tests against measurements, in r²SCAN, electronic permittivities under 5, in transition metals' compounds, were typically 10% off (4 crystals), and static ones under 20 were 4% off (85, mostly measured at room temperature)."}, "notes": ["The indices and the reflectance, at normal incidence, hold well below the gap and above the vibrations, and the polarisability is by Clausius and Mossotti's relation. A single permittivity is a mean over directions, and the single index and the reflectance follow from the mean electronic permittivity. The principal indices are listed lowest first, and the birefringence is their spread.", "Tensors have x along a and y in the plane of a and b, and a Born tensor is that of the atom at its site's listed position, with a row for each direction of the field.", "The listed frequencies are harmonic, at Γ and transverse, with each degenerate set given once. Stability away from Γ wasn't calculated.", "The remaining notes are on the crystal's structure and ground state.", "In our tests on compounds of Rh, Ir, Pd, Pt or Au with oxygen or a halogen, the gap in r²SCAN+rVV10 was typically 30 to 50% narrower than HSE06's, which may itself be too wide."], "values": {"static_permittivity": 4.36, "electronic_permittivity": 2.61, "ionic_permittivity": 1.75, "refractive_index": 1.61, "principal_refractive_indices": [1.54, 1.651, 1.651], "birefringence": 0.111, "reflectance_below_the_gap": 0.055, "electronic_polarisability_Å3_per_formula_unit": 21.0, "static_permittivity_tensor": [[4.6, 0, 0], [0, 4.6, 0], [0, 0, 3.87]], "electronic_permittivity_tensor": [[2.73, 0, 0], [0, 2.73, 0], [0, 0, 2.37]], "born_charges_e": [{"site": "Cs", "mean": 1.28, "tensor": [[0.73, 0, 0], [0, 1.65, 0], [0, 0, 1.45]]}, {"site": "Pd", "mean": 0.78, "tensor": [[1.22, 0, 0], [0, 1.22, 0], [0, 0, -0.09]]}, {"site": "Cl", "mean": -0.83, "tensor": [[-0.9, -0.32, 0], [-0.32, -0.9, 0], [0, 0, -0.7]]}], "infrared_active_frequencies_cm-1": [59, 71, 83, 158, 183, 315], "permittivity_that_each_adds": [0.11, 0.98, 0.37, 0.13, 0.03, 0.12], "other_optical_frequencies_cm-1": [64, 96, 110, 119, 192, 263, 295], "highest_polar_longitudinal_frequency_cm-1": 326}, "measured": ["Measured on Cs2PdCl4 (phase not stated): refractive index 1.556 (least principal value).", "Measured on Cs2PdCl4 (phase not stated): refractive index 1.716 (middle principal value)."], "structure": {"cell": {"a": 7.396, "c": 4.604}, "sites": [["Cs", "2e", 0, 0.5, 0.5], ["Pd", "1a", 0, 0, 0], ["Cl", "4j", 0.2218, 0.2218, 0]], "relaxed_in": "r²SCAN+rVV10", "starting_structure": "a measured one from the Crystallography Open Database"}, "ground_state": {"method": "r²SCAN+rVV10", "program": "dft", "energy_above_hull_meV_per_atom": 8, "magnetic_order": "none"}, "notes_on_the_results": {"notes": ["Of the 1.75 that the ions add to the mean permittivity, 0.98 comes from the vibration at 71 cm⁻¹ (kinetic energy 62% Cs, 20% Pd and 18% Cl) and 0.37 from that at 83 cm⁻¹ (47% Pd and 44% Cs). The lowest vibration that adds 0.1 or more is at 59 cm⁻¹ (83% Cs), and adds 0.11. The polar vibrations' mean frequency, weighted by what each adds and taken over inverse squares, is 78 cm⁻¹.", "The lowest optical vibration's kinetic energy is 83% Cs, and the highest one's 55% Cl and 45% Pd.", "The structure's symmetry forbids piezoelectricity."]}, "run_times": {"this_property": ["r²SCAN+rVV10 finite-difference Γ-point phonons with their ground state (7 atoms, 54 k-points): 18 s on 16 vCPUs (Intel Xeon).", "r²SCAN DFPT permittivity and Born charges with their ground state (7 atoms, 54 k-points, further k-points of its own for the field's response): 17 s on 4 vCPUs (AMD EPYC).", "Together these used 5.9 vCPU-minutes."]}}